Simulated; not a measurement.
{"fragment": "CH3", "formula": "CH3", "covered_by": "I*, 6 in the cell, or 5.8 a nm²", "face": "Ir(111)", "about": "Part of a network of reactions for the thermal atomic layer deposition of Ir on itself. The slab was cut from the crystal at rev-vdW-DF2's lattice (a = 3.859 Å), and is 11.1 Å thick, with its lowest 67% of atoms held. In rev-vdW-DF2's tests of this slab with Cl, CO and an adatom, a finer k-mesh than the energies' moved an energy of adsorption by up to 0.02 eV (1.0%), a wider cell (where the site was the same) by 0.05 eV (2.3%), and more held layers by 0.06 eV (2.9%), where the percentages are of those energies' mean size.", "method": "Plane-wave PAW DFT in our DFT code. rev-vdW-DF2 made the structures and vibrations, from starts that learned potentials proposed, and r²SCAN+rVV10, optB88-vdW and RPBE are single points on those structures. optB88-vdW is close kin to rev-vdW-DF2, so their agreement shows little. RPBE has no dispersion, so it binds large fragments too weakly, to the slab and to each other. A star marks what is adsorbed. Energies are electronic, with no zero-point energy unless they say so. PET-MAD ran with D3 dispersion. The slab is Ir96, with its lowest 64 atoms held, in a cell of 1.03 nm² by 27.5 Å, with a dipole correction. Its k-mesh is 2×2 shifted for structures and 3×3 shifted for energies, which are extrapolated from a Gaussian smearing of 0.2 eV. Each energy had a search for lower electronic states. rev-vdW-DF2's also tested for a magnet, and the other methods have spin only where it found one. In a bond or a structure the slab's atoms are marked (s) and the layer's (l), and z is from the slab's highest atom under the layer alone. Atoms count as bonded within 1.22 times the sum of their covalent radii plus 0.1 Å, and hollows of different stacking aren't told apart. Wavenumbers are with the slab held still, so by the reduced mass the stretch of a bond to one of its atoms is too low, by up to about half where that atom is much the lighter. The layer is held still too, so the stretch of a heavy atom's bond to one of its light atoms can be several times too low. The layer's copies are spectators, and whatever the equation names is added to them. Every structure has that same count, which stay whole on the slab but are arranged anew, and its energy is taken against the layer alone, as its own search arranged it, which needn't be the lowest way. What is added can squeeze the spectators into the rest of a small cell, which can cost more than on a wide face at this coverage. Only a metal atom that is added, bare or in a complex, may bond to spectators, and not if one of its ligands is their like. Any other bond to one counts as another species, and so as another step. Whether such a layer would form, or last at a process's temperature, isn't tested here.", "the_layer_alone_in_rev-vdW-DF2": {"copies_by_their_bonds": {"I to 3 Ir": 4, "I to 2 Ir": 1, "I to 1 Ir": 1}}, "known_errors": ["Against 9 binding energies of H, O and small molecules on Ru, Rh and Ir, derived from measurements, the mean absolute error was 0.33 eV (29% of the mean size) in rev-vdW-DF2, 0.49 (43%) in r²SCAN+rVV10, 0.33 (29%) in optB88-vdW and 0.29 (25%) in RPBE. In rev-vdW-DF2, all of them were too strong. RPBE's error is mostly that of NH₃ and two alkanes, which it binds too weakly or not at all. In rev-vdW-DF2, 7 differences between them of over 0.2 eV (0.61 on average) were 25% off, and 100% had the right sign. So rev-vdW-DF2 missed our pass mark (0.2 eV and 25%, with differences under 50% off and 85% right in sign). Trends between faces are barely tested. No measured case had a halogen, a precursor or a large ligand, or was on Mo or a compound.", "That check is of clean faces. Among spectators only two values were checked, water's binding among O on Ru and CO's barrier to burning among O on Rh (with 0.44 of a layer, against the measured 0.5), and the mean absolute error was 0.18 eV (20% of the mean size) in rev-vdW-DF2, 0.33 (37%) in r²SCAN+rVV10, 0.18 (21%) in optB88-vdW and 0.27 (30%) in RPBE. These are too few for a pass.", "A lower arrangement may exist. A fragment that is no step's reactant has seldom had such a start.", "Of 161 random states and tops on covered faces, a search twice as long from another seed found one lower by over 0.1 eV for 29 (18%), by 1.12 eV at most, and only a higher one for 25. It found one for 1 of the 2 that had none.", "In 14 random cases with no spin in the narrower cells, VASP's r²SCAN+rVV10 gave the saddles' heights over their two ends within 0.008 eV of this program's on average (1.0% of their mean size), and 0.04 eV at worst."], "search": "The learned potential PET-MAD relaxed 56 starts, and then 32 changes to the lowest. Some were set aside, as it bonded to a spectator (7 starts). Another learned potential relaxed the lowest again. DFT relaxed 4 of the proposed structures.", "reaction": "CH3(g) → CH3*", "its_energy_eV": {"covered": {"rev-vdW-DF2": -2.15, "r²SCAN+rVV10": -2.09, "optB88-vdW": -2.13, "RPBE": -1.38, "range": "0.77 eV, 40% of their mean size (0.06 eV without RPBE)", "signs": "agree"}, "clean": {"rev-vdW-DF2": -2.22, "r²SCAN+rVV10": -2.16, "optB88-vdW": -2.19, "RPBE": -1.69}}, "rise_from_the_clean_face_eV": {"rev-vdW-DF2": 0.07, "r²SCAN+rVV10": 0.06, "optB88-vdW": 0.07, "RPBE": 0.31, "range": "0.25 eV, 196% of their mean size (0.01 eV without RPBE)", "signs": "agree"}, "in_rev-vdW-DF2": {"bonded": "C to 1 Ir", "bonded_on_the_clean_face": "C to 1 Ir", "bonds_to_the_slab_Å": {"C1–Ir(s)": [2.12]}, "own_bonds_Å": {"C1–H2": 1.1, "C1–H3": 1.1, "C1–H4": 1.1}, "bader_charge_e": -0.17, "bader_charges_e": {"C1": -0.16, "H2": -0.01, "H3": -0.01, "H4": -0.0}, "work_function_eV": {"the_layer_alone": 4.55, "with_it": 4.57}, "wavenumbers_cm-1": "155 210 233 479 747 761 1170 1392 1396 2936 3021 3027", "to_the_nearest_spectators_Å": ["H3–I(l) 2.85", "H2–I(l) 3.09", "H4–I(l) 3.23"], "structure_Å": "C1 0.00 0.00 2.13; H2 -0.93 -0.49 2.45; H3 0.03 1.01 2.56; H4 0.86 -0.58 2.49; Ir(s) 0.06 0.15 0.02; I(l) -0.68 3.76 2.26; I(l) -2.69 -3.01 2.12; I(l) 1.24 -3.77 2.15"}, "run_times": ["a search for a fragment's layers with the learned potential PET-MAD (106 atoms): 1,643 s on 16 vCPUs (AMD EPYC).", "anneals by molecular dynamics, and relaxations with a learned potential, and not DFT (102 atoms): 94 s on one shared H100.", "relaxations with a learned potential, and not DFT, 2 runs (102 to 106 atoms): 1 s each on one shared H100.", "rev-vdW-DF2 relaxation of a slab in our DFT code, 8 runs (102 to 106 atoms): 122 to 323 s each on 16 vCPUs (AMD EPYC, Intel Xeon).", "rev-vdW-DF2 single point on a slab in our DFT code, with a search for lower electronic states, 3 runs (102 to 106 atoms): 68 to 807 s each on 16 vCPUs (AMD EPYC, Intel Xeon).", "a search for a fragment's poses with the learned potential PET-MAD (100 atoms): 99 s on 16 vCPUs (AMD EPYC).", "a search for a fragment's poses among spectators with the learned potential PET-MAD (106 atoms): 289 s on 16 vCPUs (Intel Xeon).", "r²SCAN+rVV10 single point on a slab in our DFT code, with a search for lower electronic states, 2 runs (102 to 106 atoms): 309 to 312 s each on 16 vCPUs (AMD EPYC).", "optB88-vdW single point on a slab in our DFT code, with a search for lower electronic states, 2 runs (102 to 106 atoms): 86 to 108 s each on 16 vCPUs (AMD EPYC).", "RPBE single point on a slab in our DFT code, with a search for lower electronic states, 2 runs (102 to 106 atoms): 91 to 251 s each on 16 vCPUs (AMD EPYC, Intel Xeon).", "rev-vdW-DF2 force constants of an adsorbate by finite differences in our DFT code (106 atoms): 529 s on 16 vCPUs (AMD EPYC)."]}